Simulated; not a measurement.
{"formula": "Cs2Tl2MgBr6", "space_group": "C2/m", "property": "band gap", "method": {"name": "HSE06, without phonons or spin–orbit coupling, but for the values that name the coupling", "program": "dft", "known_error": "In our tests on ten halides of Tl or Pb, HSE06 without spin–orbit coupling missed the measured gap by 0.3 eV on average, either way."}, "notes": ["HSE06's band edges were sought on its k-mesh, at points where the ground state's bands lie at or near their edges, and where its own levels pointed to a narrower gap. So a place that symmetry doesn't fix is usually taken from those bands, and is only rough.", "The change that spin–orbit coupling makes to the gap is from HSE06 made self-consistent with it.", "In our tests on five halides of Tl or Pb, HSE06's gap with the coupling was 0.4 to 1.0 eV narrower than the measured one.", "Coordinates of k are in the reciprocal axes of the conventional cell."], "values": {"band_gap_eV": 4.0, "gap_type": "indirect, but nearly direct", "valence_top_at": "near k = (0.31, 1, −0.01)", "conduction_bottom_at": "near k = (0.53, 0, −0.02)", "least_direct_gap_eV": 4.02, "least_direct_gap_at": "near k = (0.56, 0, −0.01)", "band_gap_with_spin_orbit_eV": 3.77, "least_direct_gap_with_spin_orbit_eV": 3.79}, "structure": {"cell": {"a": 8.948, "b": 13.881, "c": 7.212, "beta": 112.76}, "sites": [["Cs", "4g", 0, 0.347, 0], ["Tl", "4h", 0, 0.1838, 0.5], ["Mg", "2a", 0, 0, 0], ["Br", "4i", 0.1648, 0, 0.7603], ["Br", "8j", 0.2093, 0.1365, 0.2339]], "relaxed_in": "r²SCAN+rVV10", "starting_structure": "a calculated one from the Alexandria database"}, "ground_state": {"method": "r²SCAN+rVV10", "program": "dft", "energy_above_hull_meV_per_atom": 91, "band_gap_eV": 3.49, "band_gap_with_spin_orbit_eV": 3.25, "magnetic_order": "none"}, "notes_on_the_results": {"notes": ["At their nearest, the two edges' k-points lie 0.13 Å⁻¹ apart."]}, "run_times": {"this_property": ["HSE06 single point with band energies, 2 runs (11 atoms): 9 s (12 k-points, bands at 4 k-points) and 19 s (18 k-points, bands at 7 k-points) on 16 vCPUs (Intel Xeon).", "HSE06+SOC single point with band energies (11 atoms, 12 k-points, bands at 4 k-points): 2.2 min on 16 vCPUs (Intel Xeon).", "Together these used 42 vCPU-minutes."]}}